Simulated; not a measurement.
{"title": "A matched pair for the selective deposition of Ru: Ru(EtCp)₂, with AcOH as the inhibitor, on Ru(0001) and on AlN", "precursor": "Ru(EtCp)₂ [bis(ethylcyclopentadienyl)ruthenium]", "inhibitor": "AcOH [acetic acid]", "co-reactant": "H₂ [hydrogen]", "series": ["Selective deposition: Ru(EtCp)₂ [bis(ethylcyclopentadienyl)ruthenium], after each inhibitor, on two surfaces. The first is bare Ru(0001), and the second is AlN(0001), with NH₂ on three in four of the top Al atoms and NH₃ on the rest", "Selective deposition: Ru(EtCp)₂ [bis(ethylcyclopentadienyl)ruthenium], after AcOH [acetic acid], on two surfaces. The first is bare Ru(0001), and the second is each member in turn"], "method": "Plane-wave PAW DFT, on periodic slabs. Learned potentials quenched any glass and proposed the poses and paths, and r²SCAN+rVV10 refined the lowest, so it gives the structures, bond lengths and charges. The other functionals' energies are single points on those structures, with hybrids only where the slab has a gap. A lower pose or path may exist, and only a few sorts of first reaction were searched. On a layer those were up to three sorts at what is left of the surface, and one attack on the inhibitor.", "known_errors": "Such calculations failed our test of whether they predict a measured selectivity. A kinetic rule, which we fixed beforehand, turned their energies into a call of growth on one surface, on the other, or with no selectivity. It was right for 22 of 50 published cases (44%), where always saying “no selectivity” is right for 25. Of the 25 selective cases it got 6 and had 3 backwards, and it called 9 of the other 25 selective. Where all the functionals agreed it was right for 19 of 38. On 24 further cases it got 11, as does that same guess. This tests the slabs, the energies and that rule together, and says nothing of any one energy's accuracy. The simpler comparisons of rates that are given here weren't tested themselves, and neither they nor the methods' agreement should be read as a forecast of whether or where a film grows. Each surface is one small, ideal patch, which is taken to stay as it is. A rate is that of the most reactive site that was found, however scarce, so a face with few such sites can seem as reactive as one with many. Steps, grain boundaries, dirt, later reactions, the precursor's decomposition in the gas and the growth of nuclei are left out, so a ratio of first steps' rates isn't a film's selectivity. This method's transition states missed our check against measurements: r²SCAN+rVV10 put 18 of 19, mostly of small molecules on silicon and metals, lower against the gas than experiments do, and was off by 0.38 eV on average (76% of their mean size, or 3.7 decades in a rate at 250 °C), and rev-vdW-DF2 by 0.30 eV (59%). A second check judged r²SCAN+rVV10's mean errors by pass marks that we fixed beforehand. Its measurements are mostly of small molecules, and its desorptions mostly of weakly bound ones, near 200 K. The 55 free-energy barriers to desorption from metals were 22% off, mostly too high, which passes, but is no better than guessing one value for all (rev-vdW-DF2 was 30% off, mostly too low, and misses). Without Au and Ag r²SCAN+rVV10's error is 32%, which would miss. The 31 on bare oxides and graphite were 18% off, which passes (rev-vdW-DF2 was 29% off, and misses). The 20 prefactors of desorption were 1.5 decades off, mostly too high, which only just passes, but is no better than guessing one value for all. The 16 free-energy barriers to a first reaction on metals were 26% off, mostly too low, which misses (rev-vdW-DF2 was 26% off, mostly too low, and misses). The 14 free-energy barriers to a layer's decomposition on metals were 51% off, mostly too high, which misses, and is no better than guessing one value for all (rev-vdW-DF2 was 50% off, and misses). The worst was four times too high, in a perfect layer that left its fragments no free site, and 3 more layers gave no value. The 10 chances that a precursor reacts at a collision were 4.2 decades off, too high in 8, which misses, and is no better than guessing one value for all (rev-vdW-DF2 was 4.0 decades off, too high in 8, and misses). About half of those references are our estimates from the dose that saturates a face, whereas the calculation is for its best site. The 12 chances that H₂ or CH₄ reacts at a collision with a metal were 1.6 decades off, too high in 12, which passes (rev-vdW-DF2 was 1.0 decades off, too high in 10, and passes). The 43 full layers' densities were 27% off, which misses. On metals the outcome was right for 42 of 43 molecules that react on heating, and 18 of 27 that leave whole, which misses. Another 5 of its slowest cases hadn't ended. No rate was checked for a precursor of Mo, Ru or Hf, on a native oxide, or for any precursor on a layer.", "definitions": "Energies are electronic ones, in eV, with no zero-point term. A binding energy, a top and a reaction energy count from the surface and the molecule apart, and are negative where they lie lower. A reaction's top is its highest saddle, or what stands in for one, and its products may lie higher still. Its barrier is that top above the whole molecule's bound state, as it's given. No barrier was searched between that state and the gas or a path's start, so the desorption barrier is taken as the binding's size. A reaction's values are those of the site where its path was followed, and its product may lie lower at another. A table of the fastest reaction's rates takes each method's own fastest at each temperature. But on a layer each reaction's way in from the gas was followed too, and gives the top where it's the harder step. A layer's loss counts from the intact layer, with any co-reactant apart. It's that of one of the better-held molecules, so a weaker one may go sooner, and the last ones later. A method that has no value for it is given r²SCAN+rVV10's in the fates. Those and the uptakes are a freshly dosed layer's, before any co-reactant. A star marks what is bound to the surface, and ·H a molecule or ligand that has taken up a hydrogen.", "rates": {"about": "Rates are by transition-state theory, from each named method's energies on r²SCAN+rVV10's structures, with a value for each temperature. The spread is the range of the methods' logarithms. rev-vdW-DF2 and optB88-vdW are close kin, so their agreement shows little. Gases are ideal, with their translation, rigid rotation, symmetry number and spin. Calculated vibrations are r²SCAN+rVV10's harmonic ones, of the whole molecule and of the surface's light atoms that it engages. A small imaginary one counts as real, and any under 50 cm⁻¹ is raised to that. Estimated vibrations come from a rule of ours, which turns a gas's rigid motions into soft vibrations and is fitted to calculated ones, so their prefactors are only typical ones. On 919 calculated states, most of them outside that fit, it misses the free energy's thermal part by 12% on average (about 13-fold in a rate at 280 °C), and by far more with bulky ligands, so it's shifted to match a like calculated state where there is one. For a bulky precursor that is bonded or reacting on an insulator's layer, that shift instead comes from fits of ours to how tightly its structure is held, made on about 4,000 calculated states. With each face left out in turn, they miss those states' thermal part by 5% on average (about threefold in a rate at 250 °C). They're less sure in the most crowded states, and at a top that is no saddle. On a conductor's layer the same fits are used, and are less sure, since they were made on insulators. They're corrected there by half of their mean miss on the clean face, for that precursor or else for others. Every site is taken to cover 0.2 nm², to match the calculated one, to ignore its neighbours and to trap each molecule that strikes it while it's empty. Desorption follows from that by detailed balance. “At once” marks a constant over kT/h, about 10¹³ s⁻¹, where this theory fails and no spread is given. A reaction's rate is how fast an unreacted site is converted for good, if that were its only reaction. A product can fall back until its by-product leaves, or until a further step uses it up, which is assumed to take a second. Only the time that a site spends unreacted is counted, so a rate can exceed that step's. A layer's group that leaves as a molecule counts as lost only once it's in the gas. An H atom that splits off an arriving molecule on a metal is assumed not to return. The rate includes the wait for a molecule, so it can't exceed the collisions, and methods that all reach that limit may still differ on the barrier. Tunnelling, other conformers and a weakly bound molecule's free gliding are left out, so the spread isn't the whole error. These are single steps on an ideal face, and not rates of growth.", "celsius": [150, 250, 350], "pressures_Pa": {"precursor": 10, "inhibitor": 100, "co-reactant": 100}}, "surfaces": {"Ru(0001)": {"is": "bare Ru(0001)", "work_function_eV": {"r²SCAN+rVV10": 5.15}}, "AlN": {"is": "AlN(0001), with NH₂ on three in four of the top Al atoms and NH₃ on the rest", "note": "The slab is undoped, so the field of the crystal's spontaneous polarisation isn't screened by carriers. Its lowest empty level lies at its back, which narrows its gap and can take an adsorbate's electron.", "slab's_band_edges_from_the_vacuum_eV": {"r²SCAN+rVV10": {"highest_filled": -5.23, "lowest_empty": -2.35}, "HSE06-D3(BJ)": {"highest_filled": -5.87, "lowest_empty": -2.41}}}}, "precursor_on_the_clean_surfaces": {"Ru(0001)": {"cell": "1.01 nm², 64 atoms before the gas, 3×3 k-points and 510 eV", "doubts": ["Some of these results are doubtful; see the notes after them."], "whole_molecule": {"held_by": "3 bonds between its Ru and the face's Ru and 5 bonds between its C and the face's Ru", "shortest_distances_Å": {"its Ru to the face's Ru": 2.56, "its C to the face's Ru": 2.14}, "its_most_stretched_bond": "Ru–C, by 114%", "bader_charge_of_the_bound_molecule_e": -0.38, "binding_energy_eV": {"r²SCAN+rVV10": -3.15, "rev-vdW-DF2": -2.7, "optB88-vdW": -2.62, "spread": "0.53 eV (17%)"}, "vibrations": "calculated", "desorption": {"log10_prefactor_per_second_at_250_C": 18.1, "log10_rate_constant_per_second": {"r²SCAN+rVV10": [-20.3, -13.0, -8.0], "rev-vdW-DF2": [-15.0, -8.6, -4.3], "optB88-vdW": [-14.0, -7.9, -3.7], "spread": [6.3, 5.1, 4.3]}}}, "fastest_reaction_by_r²SCAN+rVV10_at_250_C": {"equation": "Ru(EtCp)₂ → C₁₄H₁₇Ru* + H*, by C–H scission", "doubts": ["Its top is the highest structure on the lowest way through all that DFT's search calculated, and may be no true saddle.", "Some of these results are doubtful; see the notes after them."], "sort": "scission of one of its C–H bonds", "lengths_at_its_top_Å": {"C–H, parting": 1.44}, "bader_charge_of_the_gas's_atoms_at_its_end_e": -0.59, "reaction_energy_eV": {"r²SCAN+rVV10": -3.94, "rev-vdW-DF2": -3.44, "optB88-vdW": -3.31, "spread": "0.63 eV (16%)"}, "vibrations": "calculated", "log10_prefactor_per_second_at_250_C": 13.0, "notes_on_the_results": {"doubts": ["An approximate top stands in for its transition state, so its rate is rough.", "On its path the molecule comes near its periodic image, so the values include that contact."]}}, "other_reactions": [{"equation": "Ru(EtCp)₂ → Ru(EtCp)* + EtCp*", "no_result": "DFT followed it, but its top, its product or its rate was unsound, so its values are left out. As calculated it wasn't clearly faster than those that are given, though it might be."}], "notes_on_the_results": {"doubts": ["The bound molecule comes within 2.3 Å of its periodic image, so its energy includes that contact.", "The bound molecule has a bond far longer than in the gas (Ru–C, by 114%), so it's only loosely called whole. Its binding, and the barriers that count from it, are those of a molecule that has already opened or partly come apart."]}}, "AlN": {"cell": "1.00 nm², 144 atoms before the gas, 1×1 k-points and 510 eV", "doubts": ["Some of these results are doubtful; see the notes after them."], "whole_molecule": {"held_by": "no bond or hydrogen bond, going by distances", "shortest_distances_Å": {"its H to the face's N": 2.46}, "bader_charge_of_the_bound_molecule_e": -0.03, "binding_energy_eV": {"r²SCAN+rVV10": -0.82, "rev-vdW-DF2": -0.71, "optB88-vdW": -1.01, "HSE06-D3(BJ)": -0.85, "ωB97M-V": -0.94, "spread": "0.30 eV (37%)"}, "vibrations": "calculated", "desorption": {"log10_prefactor_per_second_at_250_C": 17.3, "log10_rate_constant_per_second": {"r²SCAN+rVV10": [8.9, 10.5, 11.6], "rev-vdW-DF2": [10.1, 11.5, 12.5], "optB88-vdW": [6.6, 8.7, 10.0], "HSE06-D3(BJ)": [8.4, 10.1, 11.3], "ωB97M-V": [7.4, 9.3, 10.6], "spread": [3.5, 2.8, 2.5]}}}, "fastest_reaction_by_r²SCAN+rVV10_at_250_C": {"equation": "N–H* + Ru(EtCp)₂ → N–Ru(EtCp)* + EtCpH", "doubts": ["Some of these results are doubtful; see the notes after them."], "sort": "exchange of its EtCp with the face's N–H", "lengths_at_its_top_Å": {"N–H, parting": 1.48, "H–C, forming": 1.27, "Ru–N, forming": 2.37}, "reaction_energy_with_the_by_product_in_the_gas_eV": {"r²SCAN+rVV10": 1.0, "rev-vdW-DF2": 1.05, "optB88-vdW": 0.81, "HSE06-D3(BJ)": 0.92, "spread": "0.24 eV (24%)"}, "desorption_barrier_of_the_by_product_eV": "The products lie under 0.1 eV higher apart than where the path ended, which may be a strained state.", "vibrations": "calculated", "log10_prefactor_per_second_at_250_C": 12.9, "notes_on_the_results": {"doubts": ["Another proposed path, which might be lower, came to nothing in DFT."]}}, "notes_on_the_results": {"doubts": ["The bound molecule comes within 2.6 Å of its periodic image, so its energy includes that contact."]}}}, "inhibitor_on_the_clean_surfaces": {"Ru(0001)": {"cell": "1.01 nm², 64 atoms before the gas, 3×3 k-points and 540 eV", "whole_molecule": {"held_by": "1 bond between its O and the face's Ru", "shortest_distances_Å": {"its O to the face's Ru": 2.15}, "its_most_stretched_bond": "O–H, by 4%", "bader_charge_of_the_bound_molecule_e": -0.04, "binding_energy_eV": {"r²SCAN+rVV10": -1.11, "rev-vdW-DF2": -0.92, "optB88-vdW": -0.95, "spread": "0.19 eV (17%)"}, "vibrations": "calculated", "desorption": {"log10_prefactor_per_second_at_250_C": 16.7, "log10_rate_constant_per_second": {"r²SCAN+rVV10": [4.2, 6.6, 8.2], "rev-vdW-DF2": [6.4, 8.4, 9.7], "optB88-vdW": [6.1, 8.1, 9.5], "spread": [2.2, 1.8, 1.5]}}}, "fastest_reaction_by_r²SCAN+rVV10_at_250_C": {"equation": "AcOH → OAc* + H*, by O–H scission", "doubts": ["Some of these results are doubtful; see the notes after them."], "sort": "scission of its O–H bond", "lengths_at_its_top_Å": {"O–H, parting": 1.25}, "bader_charge_of_the_gas's_atoms_at_its_end_e": -0.89, "reaction_energy_eV": {"r²SCAN+rVV10": -2.26, "rev-vdW-DF2": -1.93, "optB88-vdW": -1.94, "spread": "0.33 eV (15%)"}, "vibrations": "calculated and estimated", "log10_prefactor_per_second_at_250_C": 12.8, "notes_on_the_results": {"doubts": ["Its reaction energy is that of a lower form of the product, to which no way was calculated."]}}, "other_reactions": [{"equation": "AcOH → C₂H₃O₂* + H*, by C–H scission", "doubts": ["Some of these results are doubtful; see the notes after them."], "r²SCAN+rVV10": {"reaction_energy_eV": -1.68}, "notes_on_the_results": {"doubts": ["Its reaction energy is that of a lower form of the product, to which no way was calculated."]}}]}, "AlN": {"cell": "1.00 nm², 144 atoms before the gas, 1×1 k-points and 540 eV", "whole_molecule": {"held_by": "1 hydrogen bond between its H and the face's N and 2 hydrogen bonds between its O and the face's H", "shortest_distances_Å": {"its H to the face's N": 1.6, "its O to the face's H": 2.27}, "its_most_stretched_bond": "O–H, by 8%", "bader_charge_of_the_bound_molecule_e": -0.1, "binding_energy_eV": {"r²SCAN+rVV10": -0.63, "rev-vdW-DF2": -0.54, "optB88-vdW": -0.61, "HSE06-D3(BJ)": -0.58, "ωB97M-V": -0.57, "spread": "0.09 eV (14%)"}, "vibrations": "calculated", "desorption": {"log10_prefactor_per_second_at_250_C": 16.6, "log10_rate_constant_per_second": {"r²SCAN+rVV10": [9.9, 11.2, 12.0], "rev-vdW-DF2": [11.0, 12.1, 12.8], "optB88-vdW": [10.1, 11.3, 12.2], "HSE06-D3(BJ)": [10.5, 11.7, 12.4], "ωB97M-V": [10.6, 11.8, 12.5], "spread": [1.1, 0.9, 0.8]}}}, "fastest_reaction_by_r²SCAN+rVV10_at_250_C": {"equation": "AcOH → C₂H₃O₂* + H*", "doubts": ["Some of these results are doubtful; see the notes after them."], "sort": "a reaction in which its O–H bond parts", "lengths_at_its_top_Å": {"O–H, parting": 1.11, "H–N, forming": 1.44}, "bader_charge_of_the_gas's_atoms_at_its_end_e": -0.33, "reaction_energy_eV": {"r²SCAN+rVV10": -0.86, "rev-vdW-DF2": -0.76, "optB88-vdW": -0.84, "HSE06-D3(BJ)": -0.82, "ωB97M-V": -0.75, "spread": "0.11 eV (13%)"}, "vibrations": "calculated", "log10_prefactor_per_second_at_250_C": 12.2, "notes_on_the_results": {"doubts": ["By r²SCAN+rVV10 at 250 °C its product mostly falls back, so its rate rests on the assumed further step, and would be higher if that is quicker."]}}, "other_reactions": [{"equation": "NH₂* + AcOH → OAc* + NH₃", "doubts": ["Some of these results are doubtful; see the notes after them."], "r²SCAN+rVV10": {"reaction_energy_with_the_by_product_in_the_gas_eV": -0.65}, "notes_on_the_results": {"doubts": ["Another proposed path, which might be lower, came to nothing in DFT."]}}]}}, "inhibitor_layers": {"Ru(0001)": {"form": "a layer of C₂H₃O₂ from AcOH, held by O–Ru bonds (AcOH → C₂H₃O₂* + ½ H₂)", "molecules_in_the_cell": 12, "molecules_per_nm2": 7.6, "height_Å": 4.6, "bonds_to_the_face": {"O–Ru": {"for_each_molecule": 2.0, "mean_Å": 2.08}}, "share_of_the_face_hidden_from_above": 0.99, "widest_opening_from_above_Å": 0.4, "widest_opening_with_one_missing_Å": 2.1, "energy_of_adding_the_first_eV": {"r²SCAN+rVV10": -1.55, "rev-vdW-DF2": -1.35, "optB88-vdW": -1.44, "spread": "0.20 eV (13%)"}, "loss_by_heat": {"equation": "C₂H₃O₂* → C₂H₃O* + O*", "doubts": ["An acid's layer on a metal may also decompose by C–H scission, which wasn't searched, and so may go far sooner than this.", "Some of these results are doubtful; see the notes after them."], "reaction_energy_eV": {"r²SCAN+rVV10": 2.07, "rev-vdW-DF2": 2.01, "optB88-vdW": 2.04, "spread": "0.06 eV (3%)"}, "vibrations": "calculated and estimated", "log10_rate_of_crossing_its_top_per_molecule_per_second": {"r²SCAN+rVV10": [-19.1, -12.9, -8.7], "rev-vdW-DF2": [-18.3, -12.3, -8.2], "optB88-vdW": [-19.3, -13.0, -8.8], "spread": [1.0, 0.7, 0.6]}, "notes_on_the_results": {"doubts": ["By r²SCAN+rVV10 at 250 °C its product mostly falls back, so its rate of crossing is an upper limit on its decomposing by this path.", "In C₂H₃O₂* → C₂H₃O* + O* nothing was followed to the gas. Its products lie where the path ended, which may be far above their lowest places. So the molecule may decompose nearly as fast as it crosses that top."]}}, "loss_by_H₂": {"equation": "C₂H₃O₂* + H₂ → AcOH + H*", "doubts": ["Some of these results are doubtful; see the notes after them."], "reaction_energy_with_the_by_product_in_the_gas_eV": {"r²SCAN+rVV10": 1.78, "rev-vdW-DF2": 1.55, "optB88-vdW": 1.76, "spread": "0.23 eV (13%)"}, "vibrations": "calculated", "notes_on_the_results": {"doubts": ["This is of H₂'s binding. The face has rearranged under the bound molecule, in that 1 of its Ru–O bonds parted. The binding includes that, and no barrier to it was searched for."]}}}, "AlN": {"no_layer": "No layer was built, since by r²SCAN+rVV10 the whole molecule leaves within a second even at 100 °C, and no reaction that was found would leave a lasting product within an hour at 1 kPa and up to 400 °C."}}, "precursor_on_a_full_layer": {"Ru(0001)": {"cell": "1.57 nm², with 184 atoms in the slab and its layer, 2×2 k-points and a cutoff of 540 eV", "not_searched": ["The clean face's reaction Ru(EtCp)₂ → Ru(EtCp)* + EtCp* wasn't searched here."], "whole_molecule": {"held_by": "no bond or hydrogen bond, going by distances", "shortest_distances_Å": {"its H to an inhibitor's H": 2.17}, "height_of_its_Ru_above_the_undisturbed_layer's_highest_heavy_atom_Å": 4.9, "bader_charge_of_the_bound_molecule_e": 0.01, "binding_energy_eV": {"r²SCAN+rVV10": -0.53, "rev-vdW-DF2": -0.42, "optB88-vdW": -0.63, "spread": "0.21 eV (40%)"}, "vibrations": "estimated", "desorption": {"log10_rate_constant_per_second": {"r²SCAN+rVV10": ["at once", "at once", "at once"], "rev-vdW-DF2": ["at once", "at once", "at once"], "optB88-vdW": [12.0, "at once", "at once"]}}}}}, "precursor_on_a_layer_with_one_molecule_missing": {"Ru(0001)": {"cell": "1.57 nm², with 177 atoms in the slab and its layer, 2×2 k-points and a cutoff of 540 eV", "not_searched": ["The clean face's reaction Ru(EtCp)₂ → Ru(EtCp)* + EtCp* wasn't searched here."], "whole_molecule": {"held_by": "no bond or hydrogen bond, going by distances", "shortest_distances_Å": {"its C to an inhibitor's H": 2.59}, "height_of_its_Ru_above_the_undisturbed_layer's_highest_heavy_atom_Å": 3.4, "bader_charge_of_the_bound_molecule_e": 0.01, "binding_energy_eV": {"r²SCAN+rVV10": -0.65, "rev-vdW-DF2": -0.53, "optB88-vdW": -0.81, "spread": "0.28 eV (43%)"}, "vibrations": "estimated", "desorption": {"log10_rate_constant_per_second": {"r²SCAN+rVV10": [11.8, "at once", "at once"], "rev-vdW-DF2": ["at once", "at once", "at once"], "optB88-vdW": [10.0, 11.6, 12.6]}}}, "fastest_reaction_by_r²SCAN+rVV10_at_250_C": {"equation": "Ru(EtCp)₂ → C₁₄H₁₇Ru* + H*, by C–H scission", "doubts": ["Some of these results are doubtful; see the notes after them."], "sort": "scission of one of its C–H bonds", "lengths_at_its_top_Å": {"C–H, parting": 1.65}, "reaction_energy_eV": {"r²SCAN+rVV10": -0.19, "rev-vdW-DF2": 0.27, "optB88-vdW": 0.11, "spread": "0.46 eV (242%)"}, "vibrations": "estimated", "log10_prefactor_per_second_at_250_C": 12.3, "notes_on_the_results": {"doubts": ["By r²SCAN+rVV10 at 250 °C its H could return within a second, so its rate holds only if that H is carried off."]}}}}, "comparison": {"about": "These are calculated steps on ideal slabs, and no forecast of whether or where a film grows, even where the methods agree. A rule that we built on such steps called 22 of 50 published cases of selective deposition rightly (44%), where always saying “no selectivity” gets 25. What follows comes from the same states as the rates above. The precursor's uptake is how often an empty site gains it for at least a second. Where the bound molecule stays that long, every collision is assumed to count, less any that a calculated saddle before that state turns back. Otherwise it's the collisions times the chance of its likeliest reaction that leaves its central atom there. It has a range where a product can fall back or carry that atom off, or where the whole molecule, if it ignored its neighbours, would fill most sites but leaves within a second, as the further step that uses that state up takes a second or no time. Where r²SCAN+rVV10 has a by-product leave within that second, its calculated exit is the further step, and gives no range. By our own criterion the inhibitor stays where a lone molecule takes the layer's form within 100 s at 100 Pa, and then can't return to the gas within a second. A form that loses an H to a metal, or an acidic one to a bare metallic nitride's N or a metal's adsorbed O (whose hop to the metal is assumed), stays instead unless it's over 0.2 eV uphill in free energy, with that H adsorbed or gone as H₂ at 0.1 Pa, and always where we lack the H's energy. The layer is then taken to be complete, unless heat removes one of its molecules, or takes one over the top of a scission on a metal (other than a β hydrogen's), within a second, which may only thin it, and the precursor then has no rate. Nor has it where a form that wouldn't last crosses such a top, or loses one of two fragments other than H, sooner than it returns to the gas. Otherwise, where no form stays the surface is taken to be clean, though a few molecules may still break there, and where only another form does, whose layer wasn't calculated, the precursor has no rate. A layer is full by our own cut-off on what a further molecule gains, and a missing molecule's site is as it was before the inhibitor came. Further bonds, cross-links and reactions of a molecule's leftover ligands are left out, and only a few sorts of loss were searched. A form that has given off a by-product is assumed not to return, though on a hydroxylated oxide it might, by taking a neighbouring OH's proton.", "the_inhibitor's_fate": {"Ru(0001)": {"note": "These leave out a possible way of decomposing, which wasn't searched.", "r²SCAN+rVV10": ["stays", "stays", "stays"], "rev-vdW-DF2": ["stays", "stays", "stays"], "optB88-vdW": ["stays", "stays", "stays"]}, "AlN": {"r²SCAN+rVV10": ["reacts too slowly to stay", "reacts too slowly to stay", "reacts too slowly to stay"], "rev-vdW-DF2": ["reacts too slowly to stay", "reacts too slowly to stay", "reacts too slowly to stay"], "optB88-vdW": ["reacts too slowly to stay", "reacts too slowly to stay", "reacts too slowly to stay"], "HSE06-D3(BJ)": ["reacts too slowly to stay", "reacts too slowly to stay", "reacts too slowly to stay"], "ωB97M-V": ["reacts too slowly to stay", "reacts too slowly to stay", "reacts too slowly to stay"]}}, "log10_of_the_precursor's_uptake_on_Ru(0001)_over_that_on_AlN": {"without the inhibitor": {"r²SCAN+rVV10": [36.6, 30.5, 26.3], "rev-vdW-DF2": [37.0, 30.8, 26.5], "optB88-vdW": [32.4, 27.1, 23.4], "spread": [4.6, 3.7, 3.1]}}, "at_250_C": {"the inhibitor": "By r²SCAN+rVV10, on Ru(0001) the inhibitor stays, and on AlN it reacts too slowly to stay. On Ru(0001) the layer may decompose far sooner than calculated, by a scission that wasn't searched. The film's own surface is like Ru(0001), so in this model further doses of the inhibitor would fare on the film as they do there.", "without the inhibitor": "By r²SCAN+rVV10, on Ru(0001) the precursor binds by 3.2 eV and stays, and is assumed to be taken up at every collision, which is an upper limit, as any barrier on its way in is left out. On Ru(0001) its bound state already has a bond far longer than in the gas, and so is partly reacted. On AlN the precursor is taken up by reacting (N–H* + Ru(EtCp)₂ → N–Ru(EtCp)* + EtCpH), at under 10^-10 s⁻¹. On AlN that reaction may have an easier way than the one that is given, so the rate may be too low. Its calculated uptake is at least tenfold faster on Ru(0001) by all 3 methods."}}, "run_times": {"about": "Measured hours of all the calculations that this pair draws on, most of which other records share. A card is a GPU.", "programs": ["dft", "dft", "PET-MAD-S 1.6.0", "dft-python", "simple-dftd3 1.7"], "r²SCAN+rVV10": {"core_hours": 2341.34, "card_hours": 0.93}, "rev-vdW-DF2": {"core_hours": 211.46}, "optB88-vdW": {"core_hours": 214.22}, "HSE06-D3(BJ)": {"core_hours": 0.13, "card_hours": 0.09}, "ωB97M-V": {"core_hours": 0.21, "card_hours": 0.09}, "searches, and other runs": {"core_hours": 702.73, "card_hours": 0.22}}}